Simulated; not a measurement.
{"formula": "Ba2GeTe2F2", "space_group": "P-4m2", "property": "infrared spectrum", "method": {"name": "r²SCAN+rVV10, from the harmonic vibrations at Γ and the Born charges, with the response to a field in r²SCAN", "program": "dft", "known_error": "In our tests of r²SCAN on 200 measured infrared and Raman lines of 41 crystals, half of the frequencies were within 1.6% and nine in ten within 7%, soft ones worst, but no intensity was compared with a measurement."}, "notes": ["By symmetry, the optical modes are 2A1, seen in Raman spectra alone; and 4B2 + 6E, seen in both Raman and infrared spectra.", "Only a few kinds of bond are examined in naming a mode's motion, so it may also stretch others.", "The lines are at their harmonic, transverse frequencies. Stability away from Γ wasn't calculated. Intensities are areas, averaged over directions and for a mole of the formula as it's written. A relative one has the largest as 100, and is null where symmetry forbids the line. Brackets give the direction of the field that is absorbed. Only the main shares of the kinetic energy are given.", "The values leave out spin–orbit coupling.", "The remaining notes are on the crystal's structure and ground state.", "Without spin–orbit coupling, a narrow gap in r²SCAN+rVV10 of a compound of Sb, Te, Hg or Tl can be too wide as well as too narrow.", "With spin–orbit coupling a gap in r²SCAN+rVV10 is usually too narrow, so it needn't be nearer the real one than the gap without."], "caution": "Some of these results are doubtful; see the notes after them.", "values": {"infrared_active_lines": 10, "strongest_line_cm-1": 253, "its_intensity_km_per_mol": 656, "total_intensity_km_per_mol": 2146, "highest_polar_longitudinal_frequency_cm-1": 322, "lines": [{"frequency_cm-1": 34, "symmetry": "E (⊥ c)", "relative_intensity": 5, "raman_active": true, "kinetic_energy": "Te 85%"}, {"frequency_cm-1": 71, "symmetry": "E (⊥ c)", "relative_intensity": 3, "raman_active": true, "kinetic_energy": "Ba 45%, Te 26%, Ge 24%"}, {"frequency_cm-1": 72, "symmetry": "B2 (∥ c)", "relative_intensity": 15, "raman_active": true, "kinetic_energy": "Ba 50%, Te 45%"}, {"frequency_cm-1": 92, "symmetry": "A1", "relative_intensity": null, "raman_active": true, "kinetic_energy": "Te 78%, Ba 22%"}, {"frequency_cm-1": 96, "symmetry": "E (⊥ c)", "relative_intensity": 0, "raman_active": true, "kinetic_energy": "Ba 85%"}, {"frequency_cm-1": 121, "symmetry": "E (⊥ c)", "relative_intensity": 78, "raman_active": true, "kinetic_energy": "Ge 60%, Te 37%"}, {"frequency_cm-1": 128, "symmetry": "A1", "relative_intensity": null, "raman_active": true, "kinetic_energy": "Ba 78%, Te 22%"}, {"frequency_cm-1": 156, "symmetry": "B2 (∥ c)", "relative_intensity": 28, "raman_active": true, "kinetic_energy": "Ge 80%"}, {"frequency_cm-1": 203, "symmetry": "B2 (∥ c)", "relative_intensity": 1, "raman_active": true, "kinetic_energy": "F 100%", "motion": "stretches Ba–F"}, {"frequency_cm-1": 204, "symmetry": "E (⊥ c)", "relative_intensity": 98, "raman_active": true, "kinetic_energy": "F 88%", "motion": "stretches Ba–F"}, {"frequency_cm-1": 236, "symmetry": "E (⊥ c)", "relative_intensity": 0, "raman_active": true, "kinetic_energy": "F 98%", "motion": "stretches Ba–F"}, {"frequency_cm-1": 253, "symmetry": "B2 (∥ c)", "relative_intensity": 100, "raman_active": true, "kinetic_energy": "F 85%", "motion": "stretches Ba–F"}]}, "structure": {"cell": {"a": 4.481, "c": 10.038}, "sites": [["Ba", "2g", 0, 0.5, 0.3584], ["Ge", "1a", 0, 0, 0], ["Te", "2g", 0, 0.5, 0.8158], ["F", "1c", 0.5, 0.5, 0.5], ["F", "1d", 0, 0, 0.5]], "relaxed_in": "r²SCAN+rVV10", "starting_structure": "a calculated one from the Open Quantum Materials Database"}, "ground_state": {"method": "r²SCAN+rVV10", "program": "dft", "energy_above_hull_meV_per_atom": 97, "magnetic_order": "none"}, "notes_on_the_results": {"notes": ["The second strongest line, at 204 cm⁻¹, is 98% as strong as the strongest, so a small error could make them change places.", "The Born charges, as means over directions and each element's atoms, are 3.02 for Ba, 2.27 for Ge, −2.27 for Te and −1.89 for F. A line's dipole needn't follow from the mean Born charges, since their principal values run from 1.27 to 2.77 for Ge, from −4.36 to −0.85 for Te and from −2.67 to −1.48 for F.", "In this method a strain lowers the structure's energy, so it is mechanically unstable, and these values are for it undistorted."]}, "run_times": {"this_property": ["r²SCAN+rVV10 finite-difference Γ-point phonons with their ground state (7 atoms, 100 k-points): 68 s on 16 vCPUs (Intel Xeon).", "r²SCAN DFPT permittivity and Born charges with their ground state (7 atoms, 100 k-points, further k-points of its own for the field's response): 20 s on 16 vCPUs (Intel Xeon).", "Together these used 23 vCPU-minutes."]}}